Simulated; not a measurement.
{"film": "amorphous InGaZnO₄ (cooled at 3 K/ps)", "defect": "an oxygen vacancy", "method": "Plane-wave PAW DFT in VASP 6.6.1, with the potentials In_d, Ga_d_GW, Zn, O and H, at 450 eV, in a periodic amorphous cell of about 72 metal atoms, made self-consistent at the one k-point (¼, ¼, ¼). Each run begins with a rough one in PBEsol, which in a charged cell gives a BRMIX warning, as it starts from neutral atoms. Every run is a single point at a structure that r²SCAN relaxed in our DFT code, in a cell that a learned potential had quenched. A defect's structure is a minimum from a search about one site. It needn't be the lowest there, nor its charge the stable one. The cell has one defect for about 100 O, and a uniform background cancels any charge. Its O are matched to the perfect film's by the least movement, which also names any vacant site, and a distance from the defect is from the nearest of that site and its H. r²SCAN and LAK are meta-GGAs, and HSE06 is a screened hybrid. A quadrupole coupling, as NMR sees it, is C_Q = eQV_zz/h, where V_zz is the largest principal value in size of the electric field gradient at the nucleus, with the atoms at rest and no spin. η is that tensor's asymmetry, from 0 to 1, and near 1 the sign of C_Q means little. Q is 2.85783 for ²H, −25.58 for ¹⁷O, 772 for ¹¹⁵In, 107 for ⁷¹Ga and 122 for ⁶⁷Zn, in mb (Pyykkö, Mol. Phys. 116, 1328, 2018), the last good to 8%. The cores are frozen, so their polarisation is left out. The atoms described are any H, any hydroxyl's O, the nearest metal to any H on metal and, where electrons are trapped, the nearby metal or pair of metals whose spheres gain most s electrons in r²SCAN. Beside an H, those must also match the metals that hold the electrons in our DFT code. If that leaves no O or no metal, the most changed one is added, which is that within 4 Å whose 1s level the defect moves most, up or down. In, Ga and Zn count as bonded to O within 2.65, 2.35 and 2.5 Å, and to H within 2.45, 2.2 and 2.25, and H to O within 1.3.", "film's_making": "The film is modelled by 8 cubic, periodic and stoichiometric cells of 168 atoms, with no surface and no hydrogen of their own. A learned potential cooled each from a melt, at 3 K/ps from 1,900 to 700 K, at no pressure. r²SCAN relaxed the cells to zero pressure, though a cube keeps a shear stress of about 1 GPa, and aged them: it put a vacancy (neutral, and +2) or a proton at each O, or a hydride beside each metal atom, relaxed, undid that and relaxed again, and kept any form that was over 0.04 eV lower with no O–O or metal–metal bond. A wider search can still find lower ones. A sputtered or ALD film isn't made so, and its structure may differ.", "known_errors": "Against PySCF's r²SCAN with all electrons in 11 small molecules, the gradients at In, Ga and Zn were on average 10 to 12% too small with the usual potentials, and 2 to 4% with semicore ones, which free the next s and p shells. With either they were about 4% too small at O, and 3% too large at H. In four cells of amorphous InGaZnO₄, semicore potentials raised In's by 10%, Ga's by 9% and Zn's by 4%. No value here is corrected for that. In five defects' cells with the usual potentials, a cutoff of 600 eV or four k-points moved an element's in r²SCAN by under 1% on average. No larger cell was tried, and no second code has repeated a film.", "lab_check": "Against seven measured couplings of Zn, Ga and O in crystalline oxides and hydroxides, r²SCAN's median miss was 20%, which misses our bar of 15%, LAK's 20% and HSE06's 18%. r²SCAN's were 20 to 26% too small at three Ga, 43% at the one Zn, and up to 17% too large at three O. With semicore potentials, which we tried afterwards, its median miss was 18%. We found none at In or H, or in a film.", "series": "Quadrupole couplings: oxygen vacancies in amorphous InGaZnO₄ (cooled at 3 K/ps)", "cell": {"name": "cell 6, site 148", "atoms_with_no_defect": "In24 Ga24 Zn24 O96", "side_Å": 12.9, "film's_density_g/cm³": 5.88}, "charge": "+2", "metals_about_the_vacant_site_in_the_perfect_film": "InGaZn", "atoms_within_4_Å_of_the_defect_or_described_below,_by_their_numbers_in_this_cell,_xyz_in_Å": "the vacant site: 0.00 0.00 0.00; In 13: 1.32 -1.44 0.85; O 127: 0.70 0.30 2.10; Ga 47: -1.18 -0.06 -2.09; O 115: -0.64 -2.37 0.51; Zn 56: -0.42 1.78 1.93; O 113: 0.30 -0.71 -2.84; O 147: -0.50 3.03 0.49; O 155: -1.41 1.69 -2.21; O 112: 1.98 -2.11 -1.18; O 153: 2.25 2.33 -0.29; O 103: -2.66 -0.99 -1.77; O 140: 3.35 -0.34 1.17; Ga 25: -0.89 3.21 -1.33; O 108: 0.52 -2.11 2.94; Ga 38: -1.19 -2.62 2.27; Ga 34: 3.55 1.03 -0.14; O 117: -2.19 1.48 2.62; Ga 27: 0.53 -0.46 3.81", "about_this_form": ["The film doesn't go back once this defect is undone, so its changes include a lasting rearrangement."], "nuclei": [{"nucleus": "¹⁷O of atom 155", "is": "the most changed O within 4 Å", "neighbours_(and_how_many_O_each_metal_has)": "Ga at 1.77 Å (3 O), Ga at 1.83 Å (4 O), Zn at 2.08 Å (5 O)", "from_the_defect_Å": 3.12, "in_the_perfect_film": "Ga at 1.81 Å (4 O), Ga at 1.82 Å (4 O), Zn at 2.01 Å (5 O)", "moved_from_there_Å": 0.32, "in_the_perfect_film_in_r²SCAN": {"C_Q_MHz": 5.2, "η": 0.36}, "C_Q_MHz": {"r²SCAN": 5.97, "LAK": 5.63, "HSE06": 6.15}, "η": {"r²SCAN": 0.62, "LAK": 0.59, "HSE06": 0.65}}, {"nucleus": "⁷¹Ga of atom 47", "is": "the most changed metal within 4 Å", "neighbours": "O at 1.77, 1.78 and 1.78 Å; nearest metal Ga at 3.05 Å", "from_the_defect_Å": 2.4, "in_the_perfect_film": "O at 1.82, 1.82, 1.86 and 1.86 Å; nearest metal Ga at 3.19 Å", "moved_from_there_Å": 0.58, "in_the_perfect_film_in_r²SCAN": {"C_Q_MHz": -8.2, "η": 0.98}, "C_Q_MHz": {"r²SCAN": 60.4, "LAK": 60.4, "HSE06": 63.2}, "η": {"r²SCAN": 0.14, "LAK": 0.14, "HSE06": 0.14}}], "other_atoms_within_4_Å": {"columns": "the atom (and its neighbours), its distance from the defect in Å, C_Q in MHz in the perfect film in r²SCAN, the same here in r²SCAN, LAK and HSE06, and η here in r²SCAN", "rows": ["In 13 (6 O) 2.13 -241 141 137 151 0.80", "O 127 (InGaZn) 2.24 3.41 5.29 4.97 5.53 0.68", "O 115 (InGaZn) 2.50 5.33 5.14 4.67 5.36 0.46", "Zn 56 (4 O) 2.66 -16.6 36.8 37.5 37.4 0.41", "O 113 (InGa2) 2.94 5.87 5.57 5.19 5.81 0.83", "O 147 (InGaZn2) 3.11 1.56 -2.62 -2.40 -2.73 0.69", "O 112 (In3Zn) 3.13 2.52 -3.09 -3.01 -3.17 0.91", "O 153 (InGaZn) 3.25 5.40 -5.07 -4.77 -5.31 0.84", "O 103 (InGa2) 3.35 5.62 4.70 4.48 4.81 0.74", "O 140 (In2Ga2) 3.56 -2.16 -2.90 -2.80 -2.99 0.53", "Ga 25 (4 O) 3.58 18.2 -17.0 -17.1 -17.8 0.90", "O 108 (In2Ga2) 3.66 2.58 3.95 3.84 4.01 0.47", "Ga 38 (4 O) 3.67 -25.9 -19.2 -19.2 -20.2 0.91", "Ga 34 (4 O) 3.70 11.5 12.5 12.7 13.2 0.74", "O 117 (InGaZn, was InGaZn2) 3.72 2.57 4.26 3.93 4.45 0.71", "Ga 27 (4 O) 3.87 10.6 -13.6 -13.6 -14.1 0.92"]}, "run_times": ["r²SCAN ground state, with core levels and field gradients, in VASP, 2 runs (167 to 168 atoms): 654 to 799 s each on 16 vCPUs (AMD EPYC, Intel Xeon).", "LAK ground state, with core levels and field gradients, in VASP (167 atoms): 856 s on 16 vCPUs (AMD EPYC).", "HSE06 ground state, with core levels and field gradients, in VASP (167 atoms): 3,747 s on 16 vCPUs (AMD EPYC)."]}